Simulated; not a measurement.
{"material": "TiRh₃ on AlN(000-1)", "family": "contacts to nitride semiconductors", "design": {"semiconductor": "AlN", "face": "(000-1)", "contact": "TiRh3"}, "name": "TiRh₃ on AlN(000-1)", "semiconductor": "AlN", "semiconductor_face": "(000-1)", "contact": "TiRh3", "contact_structure": "relaxed from COD 1537861", "contact_space_group": "Pm-3m", "spin": "none, so any magnetic order is left out", "terminating_element": null, "segregated_element": null, "method": "Periodic cells of alternating semiconductor and contact, each with two interfaces and its own orientation of the contact, which takes the strain. The learned potential PET-MAD chose each cell's endings and arrangement. Our DFT code then relaxed all but the semiconductor's middle in r²SCAN (PAW, 480 eV). A barrier joins r²SCAN's Fermi level to the bulk's HSE06 band edges through the electrostatic potential in that middle, with spin–orbit coupling in the valence edge. It is the named face's, and the interface energy is the mean of that face's and the opposite one's. The interface energy is against the bulk semiconductor and the strained contact, whose strain energy is the learned potential's, at the chemical potentials given, which are in the middle of any range that is left free, and against the pure element for any added atoms. That with no reservoir has each cell at the potentials that favour it least, of those that the two crystals allow. A relaxation has settled once its forces are under 0.12 eV/Å and the next step promises under 0.03 eV, or once they are under 0.35 eV/Å and two steps have gained under 0.03 eV.", "check_against_measurements": {"summary": "This method failed its comparison with measurements on such contacts. Against published electron barriers of 13 contacts on GaN and AlN, it was 1.16 eV off (root mean square), though studies of n-type and p-type layers differ by more than that among themselves. Within one study, the difference between two contacts was 1.00 eV off, which is worse than the 0.42 eV of predicting none. AlGaN₂, BN, most compounds and interface energies are unchecked. That comparison came before the search was made to favour stoichiometric faces, and a rerun of most of its cases was still worse than predicting none. The calculated gaps of GaN and AlN are 3.15 and 5.61 eV, against a measured 3.43 (Liu et al., MRS Proceedings) and 6.02 (Physical Review B 82, 075208, 2010). So these values are this method's, and aren't known to be a real contact's.", "properties": {}}, "notes": ["with one cell, the barrier is that of the arrangement found, and another search could give a different one", "on this polar face the barrier is rough, as the potential's slope in the semiconductor's middle is followed in a straight line to the face", "every interface is clean and at 0 K; the search lets the outer 3 to 4 Å of each crystal mix, which for a reactive metal can take up most or all of the contact, as that may be only 11 Å thick", "the search is short and can miss the lowest arrangement, and the barriers have no image lowering or band bending", "the k-mesh is shifted to leave out the zone's centre, so states at a band's very edge aren't sampled; a negative barrier means that the Fermi level lies in the band, and its size is rough", "VASP supplied the band edges' small steps from the k-mesh to the true extrema, and the spin–orbit shift", "in choosing the cells, any more or less N than a stoichiometric face has was priced at whichever end of the semiconductor's range of chemical potentials favours it least", "the search could add or remove outer atoms, so the element that meets the contact needn't be the one that usually ends this face"], "electron_barrier_eV": 3.09, "hole_barrier_eV": 2.52, "hse06_band_gap_eV": 5.61, "interface_energy_J_per_m2": 1.77, "interface_energy_with_no_reservoir_J_per_m2": 2.49, "values_are": "means over the cells", "cells_without_a_result": 0, "barrier_standard_error_eV": 0.27, "barrier_standard_error_is": "from the 0.27 eV by which such a contact's cells usually scatter", "chemical_potentials_against_the_elements_eV": {"Al": -1.63, "N": -1.63, "Ti": -1.35, "Rh": -0.45}, "cells": [{"contact_face": "(111)", "contact_strains_percent": [-0.4, -0.4], "area_angstrom2": 25.1, "formula": "Al27N27Rh16Ti7", "electron_barrier_eV": 3.09, "hole_barrier_eV": 2.52, "interface_energy_J_per_m2": 1.77, "rough_electron_barrier_at_the_opposite_face_eV": 3.32, "k_mesh": [6, 6, 1], "largest_force_eV_per_angstrom": 0.112, "relaxation_settled": true, "thickest_mixed_layer_angstrom": 0.0, "contact_atoms": 23, "contact_atoms_over_3.6_angstrom_from_the_semiconductors": 16, "structure_from_the_learned_potential": {"lattice_angstrom": [[4.659, 2.69, 0.0], [-4.659, 2.69, 0.0], [-0.259, -0.444, 35.906]], "species": ["Ti", "Rh", "Rh", "Rh", "Ti", "Rh", "Rh", "Rh", "Al", "Al", "Al", "N", "N", "N", "Al", "Al", "Al", "N", "N", "N", "Al", "Al", "Al", "N", "N", "N", "Al", "Al", "Al", "N", "N", "N", "Al", "Al", "Al", "N", "N", "N", "Al", "Al", "Al", "N", "N", "N", "Al", "Al", "Al", "N", "N", "N", "Al", "Al", "Al", "N", "N", "N", "Al", "Al", "Al", "N", "N", "N", "Ti", "Rh", "Ti", "Rh", "Rh", "Rh", "Ti", "Ti", "Rh", "Rh", "Rh", "Ti", "Rh", "Rh", "Rh"], "cartesian_positions_angstrom": [[3.1, 3.598, -14.857], [0.789, 2.256, -14.909], [-1.563, 3.577, -14.909], [0.755, 4.952, -14.904], [-0.006, 3.594, -12.8], [-0.033, 0.905, -12.683], [2.338, 2.276, -12.685], [-2.32, 2.225, -12.685], [1.594, 2.682, -10.281], [-1.579, 2.657, -10.283], [-0.013, 0.039, -10.282], [-0.0, 3.586, -9.754], [1.554, 0.896, -9.651], [3.107, 3.586, -9.607], [-0.001, 3.586, -7.782], [1.552, 0.896, -7.747], [-1.553, 0.897, -7.725], [1.541, 2.692, -7.177], [0.004, 5.368, -7.176], [-1.546, 2.699, -7.176], [-1.549, 2.693, -5.268], [0.003, -0.005, -5.269], [1.548, 2.691, -5.269], [1.553, 0.896, -4.687], [-1.553, 0.895, -4.691], [-0.001, 3.586, -4.679], [1.553, 0.897, -2.781], [-1.553, 0.897, -2.781], [0.0, 3.586, -2.781], [-1.553, 2.69, -2.193], [0.0, 0.0, -2.193], [1.553, 2.69, -2.193], [-1.553, 2.69, -0.294], [0.0, 0.0, -0.294], [1.553, 2.69, -0.294], [1.553, 0.897, 0.294], [-1.553, 0.897, 0.294], [0.0, 3.586, 0.294], [1.553, 0.897, 2.193], [-1.553, 0.897, 2.193], [0.0, 3.586, 2.193], [-1.553, 2.69, 2.781], [0.0, 0.0, 2.781], [1.553, 2.69, 2.781], [-1.552, 2.689, 4.676], [-0.0, 0.0, 4.676], [1.555, 2.69, 4.675], [1.553, 0.896, 5.274], [-1.553, 0.897, 5.282], [0.001, 3.585, 5.274], [0.002, 3.585, 7.164], [1.554, 0.898, 7.163], [-1.554, 0.898, 7.178], [0.007, 5.375, 7.769], [-1.553, 2.7, 7.774], [1.548, 2.684, 7.778], [4.643, 2.688, 9.652], [-1.555, 2.677, 9.663], [1.56, 2.688, 9.668], [3.098, 3.572, 10.177], [-3.11, 3.584, 10.284], [0.009, 3.593, 10.281], [-3.277, 3.321, 12.262], [-1.264, 1.284, 12.229], [-0.137, 3.367, 12.276], [-1.801, 3.156, 14.275], [0.549, 4.576, 14.287], [0.511, 1.828, 14.3], [2.79, 3.088, 14.455], [-0.255, 3.171, 16.614], [-0.27, 0.46, 16.567], [2.06, 1.795, 16.565], [-2.591, 1.801, 16.564], [-3.375, 3.147, 18.752], [1.29, 3.159, 18.786], [-1.034, 1.797, 18.785], [-1.053, 4.489, 18.788]]}, "structure_relaxed_in_r2scan": {"lattice_angstrom": [[4.659, 2.69, 0.0], [-4.659, 2.69, 0.0], [-0.272, -0.4, 35.887]], "species": ["Ti", "Rh", "Rh", "Rh", "Ti", "Rh", "Rh", "Rh", "Al", "Al", "Al", "N", "N", "N", "Al", "Al", "Al", "N", "N", "N", "Al", "Al", "Al", "N", "N", "N", "Al", "Al", "Al", "N", "N", "N", "Al", "Al", "Al", "N", "N", "N", "Al", "Al", "Al", "N", "N", "N", "Al", "Al", "Al", "N", "N", "N", "Al", "Al", "Al", "N", "N", "N", "Al", "Al", "Al", "N", "N", "N", "Ti", "Rh", "Ti", "Rh", "Rh", "Rh", "Ti", "Ti", "Rh", "Rh", "Rh", "Ti", "Rh", "Rh", "Rh"], "cartesian_positions_angstrom": [[3.091, 3.589, -14.84], [0.778, 2.252, -14.927], [-1.565, 3.582, -14.929], [0.76, 4.948, -14.92], [-0.002, 3.59, -12.855], [-0.012, 0.893, -12.698], [2.33, 2.263, -12.699], [-2.314, 2.231, -12.703], [1.592, 2.694, -10.295], [-1.575, 2.658, -10.296], [-0.025, 0.036, -10.292], [-0.002, 3.588, -9.737], [1.55, 0.899, -9.662], [3.104, 3.59, -9.598], [-0.001, 3.588, -7.796], [1.552, 0.898, -7.765], [-1.554, 0.899, -7.733], [1.54, 2.691, -7.169], [0.005, 5.371, -7.17], [-1.548, 2.702, -7.169], [-1.551, 2.696, -5.272], [0.002, -0.004, -5.273], [1.546, 2.691, -5.272], [1.552, 0.897, -4.679], [-1.554, 0.898, -4.685], [-0.001, 3.587, -4.673], [1.553, 0.897, -2.781], [-1.553, 0.897, -2.781], [0.0, 3.586, -2.781], [-1.553, 2.69, -2.193], [0.0, 0.0, -2.193], [1.553, 2.69, -2.193], [-1.553, 2.69, -0.294], [0.0, 0.0, -0.294], [1.553, 2.69, -0.294], [1.553, 0.897, 0.294], [-1.553, 0.897, 0.294], [0.0, 3.586, 0.294], [1.553, 0.897, 2.193], [-1.553, 0.897, 2.193], [0.0, 3.586, 2.193], [-1.553, 2.69, 2.781], [0.0, 0.0, 2.781], [1.553, 2.69, 2.781], [-1.551, 2.682, 4.682], [0.0, -0.005, 4.682], [1.556, 2.685, 4.682], [1.555, 0.89, 5.266], [-1.551, 0.89, 5.279], [0.002, 3.58, 5.265], [0.004, 3.574, 7.164], [1.557, 0.885, 7.165], [-1.549, 0.885, 7.188], [0.014, 5.36, 7.756], [-1.549, 2.689, 7.759], [1.547, 2.672, 7.758], [4.645, 2.668, 9.659], [-1.553, 2.658, 9.665], [1.557, 2.671, 9.664], [3.098, 3.556, 10.145], [-3.102, 3.566, 10.264], [0.01, 3.57, 10.272], [-3.31, 3.349, 12.234], [-1.127, 1.185, 12.207], [-0.195, 3.376, 12.264], [-1.826, 3.201, 14.242], [0.51, 4.629, 14.241], [0.53, 1.899, 14.289], [2.781, 3.19, 14.488], [-0.281, 3.197, 16.592], [-0.297, 0.499, 16.554], [2.034, 1.836, 16.559], [-2.625, 1.85, 16.55], [-3.392, 3.19, 18.758], [1.276, 3.194, 18.77], [-1.054, 1.839, 18.76], [-1.06, 4.528, 18.765]]}}], "notes_on_the_results": {"notes": ["the search could add or remove atoms at the chemical potentials given, as if from a reservoir, and the interface energy includes what that gained; had the two crystals been their only source, with pure elements left over, the same cells would give 2.49 J/m², or less if those elements reacted in turn"]}, "run_times": ["structure search with the learned potential PET-MAD, 2 runs (77 to 137 atoms): 396 to 846 s each on 16 vCPUs (AMD EPYC).", "r²SCAN relaxation in our DFT code (77 atoms): 148 s on 16 vCPUs (AMD EPYC).", "r²SCAN single point in our DFT code (77 atoms): 145 s on 16 vCPUs (AMD EPYC)."]}